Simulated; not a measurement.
{"title": "B₂H₆(g) → BH₃* + BH₃(g), at the two atoms of one dimer (bare Si and bare Si) on otherwise H-covered Si(001)-2×1, with one Sb atom just under the site", "sort": "dissociative adsorption", "process": "epitaxy on Si from the vapour, or its doping, pretreatment or contamination", "equation": "B₂H₆(g) → BH₃* + BH₃(g)", "surface": "H-covered Si(001)-2×1, with one Sb atom just under the site: rows of dimers, eight to a cell. Each dangling bond bears H, except at the reacting site. The site is the two atoms of one dimer (Si and Si), which are bare. What it costs to uncover a site isn't counted. In the equation, * marks a group on the surface.", "molecules": ["diborane"], "series": [{"series": "dissociative adsorption, as a guest atom changes (reaction: B₂H₆(g) → BH₃* + BH₃(g); crystal: Si; face: (001)-2×1; cover of the other sites: H; at the two atoms of one dimer (bare Si and bare Si))", "what_changes": "a guest atom", "here": "with one Sb atom just under the site"}, {"series": "dissociative adsorption, as the reaction changes (crystal: Si; face: (001)-2×1; cover of the other sites: H; a guest atom: with one Sb atom just under the site; at the two atoms of one dimer (bare Si and bare Si))", "what_changes": "the reaction", "here": "B₂H₆(g) → BH₃* + BH₃(g)"}], "method": {"slab": "The slab has 7 atomic layers, and was built at the bulk's r²SCAN+rVV10 lattice constants. Its lowest two layers are held, as is the underside's ending of H. The top's reconstruction and cover were chosen, and weren't tested against others. For this record DFT relaxed all but the 64 held atoms of the slab's 158 (Si₁₁₁SbH₄₆), in a periodic cell of 15.37 by 15.37 Å at 90° (2.36 nm²) that is 27.5 Å high.", "dft": "Plane-wave PAW DFT in our DFT code, with a cutoff of 510 eV (around which the plane waves fade out), the single k-point (0.25, 0.25), Gaussian smearing of 0.02 eV and a dipole correction. Each gas is one molecule in a box, at the same cutoff. Structures were converged on r²SCAN+rVV10's own forces, to 0.03 eV/Å unless a doubt says otherwise, by our optimiser, in which a learned potential only chooses the next point. Each energy is then a single point with a search for lower electronic states, magnetic ones included. The values in HSE06-D3(BJ), rev-vdW-DF2 and RPBE are such single points on r²SCAN+rVV10's structures, and not those methods' own minima or saddles. RPBE has no dispersion term, so can put a state that dispersion binds, as it does a large adsorbed molecule, far too high.", "search": "Paths were searched with the potential PET-MAD (PET-MAD-S 1.6, learned from r²SCAN without spin), with D3(BJ) added. From 2 choices of reacting atoms it relaxed 367 poses with the bonds half made, tried to climb from 52 of them to saddles, and drove the bonds from 30 other starts, and found 12 paths, repeats included. 2 of the lowest paths were then tried in DFT. The record gives one that runs downhill from the gas if there is one, and otherwise the lowest, preferring those without side reactions. Each saddle has a negative curvature in DFT, and was followed down on both sides. A lower path, or another reaction altogether, may exist. Any barrier between the gas and the path's start wasn't searched for in DFT. For the adsorbed gas, DFT also began from a like step's form, with this step's elements put in and relaxed on a learned potential.", "zero_point_terms": "They are harmonic, from the vibrations of 12 atoms at and around the reacting bonds, with all the others held. Each is for r²SCAN+rVV10's own states, and needn't suit a method whose value is between others.", "warnings": "The optimiser's points go through the program's interface for dynamics, which can warn of a trajectory's energy whenever the search jumps to an unrelated structure. A real change of electronic state at a given structure shows against its single point, and is then listed as a doubt."}, "known_errors": ["This sort of step missed our check against measurements. Against 3 measured activation energies of hydrides' and HCl's sticking on Si(001) and Ge(001), with zero-point terms added and the lowest of our mechanisms for each, r²SCAN+rVV10 was off by 0.33 eV on average (98% of their mean size), and too low in each. On the same structures the error was 0.26 eV (77%) in HSE06-D3(BJ), 0.21 eV (62%) in rev-vdW-DF2, 0.19 eV (57%) in RPBE. An apparent activation energy of sticking is only a rough measure of the saddle's energy from the gas.", "In 94 random steps of this kind, a second search with two to four times the tries found a path more than 0.1 eV lower, or one with no barrier, in 6, where barriers averaged 1.0 eV. Six slower ones hadn't ended, and neither search can find a mechanism that wasn't among its routes.", "On our structures, mostly of non-metals, VASP's single points repeated 133 of r²SCAN+rVV10's barriers to 0.008 eV on average (1% of their mean size), and 159 reaction energies to 0.012 eV (1%). A finer k-mesh moved such values by under 0.01 eV on average (under 1%), and by 0.17 eV at most.", "Energies are electronic ones, extrapolated to no smearing, with no zero-point, thermal or entropy terms and no spin–orbit coupling. They hold for this slab and coverage, and the slab's size wasn't varied for this case."], "reacting_bonds": {"site_and_mechanism": "one BH₃ stays on a surface Si atom", "bonds_to_form": ["B159–Si11"], "bonds_to_break": ["B159–B160", "B159–H161", "B160–H162"], "bonds_free_to_break_or_stay": ["B159–H163"]}, "outcome": "One saddle was found on the path. After that the atoms had to be dragged into the product's bonding, and fell out of it when they were let go, so the path's end is no minimum. The path's end lies 0.20 eV above the saddle, so the whole step needs more than its barrier. The path's largest rise is from the path's start to the products apart.", "values": [{"quantity": "barrier, for a part of the step"}, {"quantity": "saddle's energy from the gas, for a part of the step"}, {"quantity": "largest rise"}, {"quantity": "adsorption energy", "definition": "The energy of the path's start less that of the reactants apart. It's negative where the gas binds, before it reacts. Only places near the reacting sites were searched.", "eV": {"r²SCAN+rVV10": -0.21, "HSE06-D3(BJ)": -0.31, "rev-vdW-DF2": -0.25, "RPBE": 0.17}, "agreement": "The slab's 3 methods with dispersion agree on the sign, and span 0.10 eV, or 48% of r²SCAN+rVV10's value. RPBE, without dispersion, has the opposite sign to r²SCAN+rVV10.", "zero_point_term_to_add_eV": {"r²SCAN+rVV10": 0.02}}, {"quantity": "reaction energy", "definition": "The energy of the products apart less that of the reactants apart. It's negative where the step releases energy. The surface after was relaxed from this path's end, and may not be in its lowest form.", "eV": {"r²SCAN+rVV10": 0.91, "HSE06-D3(BJ)": 1.05, "rev-vdW-DF2": 0.9, "RPBE": 1.13}, "agreement": "The slab's 3 methods with dispersion agree on the sign, and span 0.15 eV, or 16% of r²SCAN+rVV10's value. RPBE, without dispersion, has the same sign as r²SCAN+rVV10.", "zero_point_term_to_add_eV": {"r²SCAN+rVV10": -0.19}}, {"quantity": "reaction energy to the lowest product found", "definition": "The same equation's energy, to the lowest product found, which DFT relaxed from a like state that this or another case had reached on the same face. This case's series take this value. In it Si11 is bonded to B159, Si27, Si12 and Sb23; B159 is bonded to H163, H162, H164 and Si11.", "eV": {"r²SCAN+rVV10": 0.58, "HSE06-D3(BJ)": 0.6, "rev-vdW-DF2": 0.58, "RPBE": 0.73}, "agreement": "The slab's 3 methods with dispersion agree on the sign, and span 0.02 eV, or 3% of r²SCAN+rVV10's value. RPBE, without dispersion, has the same sign as r²SCAN+rVV10."}], "notes": ["Where two minima follow each other on the path, the saddle between them wasn't located. They can differ in conformation or in bonding.", "No rate is given, since the barrier or the vibrations that were calculated don't support one."], "states": {"about": "All of these are r²SCAN+rVV10's, unless a key names another method. An atom's number is its place in the cell, and a bonded neighbour is any atom within about 1.3 times the sum of the covalent radii, which at a saddle can be a mere contact. Energies count from the surface before the step, with any arriving gas far away. An imaginary wavenumber is from DFT's curvature along a direction that the optimiser's model gave, so its size is a lower limit. Stiff vibrations are the harmonic ones above 1300 cm⁻¹, of the atoms around the reacting bonds alone. Bader's charges are left out where their basins were doubtful, and on a slab with covalent bonds between like atoms, where their signs can mislead. Löwdin's are on another scale, and are too positive by the electrons that their orbitals miss, as their mean shows. Atoms' moments are Hirshfeld's. A slab's gap and edges are those of the whole thin slab at its k-points, surface states and underside included, so they aren't the material's own. Those points omit Γ, so they can overstate even the slab's gap, and serve only to compare states. Where a molecule has no bound empty level, its LUMO is a state of its box. The dipole is the whole cell's, and is positive where its positive end is on top.", "in_order": [{"state": "the surface before the step", "is": "a minimum", "bonded_neighbours_Å": {"Si11": "Si27 2.41, Si12 2.44, Sb23 2.62"}, "loewdin_charges_e": {"Si11": -0.17, "mean of all atoms": 0.04}, "moments_muB": {"cell": 1.0, "Si12": 0.58}, "gap_eV": {"r²SCAN+rVV10": 1.12, "HSE06-D3(BJ)": 1.43}, "band_edges_from_the_vacuum_eV": {"r²SCAN+rVV10": {"highest_filled": -4.86, "lowest_empty": -3.74}, "HSE06-D3(BJ)": {"highest_filled": -5.0, "lowest_empty": -3.58}}, "dipole_e_Å": 0.05}, {"state": "the arriving gas", "is": "a molecule of B₂H₆", "lengths_Å": {"B159–B160": 1.75, "B159–H161": 1.31, "B160–H162": 1.31, "B159–H163": 1.19}, "stiff_vibrations_per_cm": [1711, 1884, 2027, 2189, 2600, 2614, 2691, 2706], "bonded_neighbours_Å": {"B159": "H163 1.19, H164 1.19, H162 1.31, H161 1.31, B160 1.75", "B160": "H166 1.19, H165 1.19, H161 1.31, H162 1.31, B159 1.75", "H161": "B160 1.31, B159 1.31", "H162": "B159 1.31, B160 1.31"}, "loewdin_charges_e": {"B159": -0.15, "B160": -0.15, "H161": 0.21, "H162": 0.21, "mean of all atoms": 0.05}, "homo_lumo_gap_eV": {"r²SCAN+rVV10": 6.54, "HSE06-D3(BJ)": 7.48}}, {"state": "the path's start", "is": "a minimum", "energy_eV": -0.21, "lengths_Å": {"B159–Si11": 4.77, "B159–B160": 1.76, "B159–H161": 1.33, "B160–H162": 1.32, "B159–H163": 1.19}, "stiff_vibrations_per_cm": [1672, 1828, 2016, 2162, 2588, 2605, 2677, 2692], "bonded_neighbours_Å": {"Si11": "Si27 2.41, Si12 2.43, Sb23 2.62", "B159": "H164 1.19, H163 1.19, H162 1.32, H161 1.33, B160 1.76", "B160": "H166 1.19, H165 1.19, H161 1.30, H162 1.32, B159 1.76", "H161": "B160 1.30, B159 1.33", "H162": "B160 1.32, B159 1.32"}, "loewdin_charges_e": {"Si11": -0.17, "B159": -0.19, "B160": -0.18, "H161": 0.22, "H162": 0.2, "mean of all atoms": 0.04}, "moments_muB": {"cell": 1.0, "Si12": 0.5}, "gap_eV": {"r²SCAN+rVV10": 1.06, "HSE06-D3(BJ)": 1.36}, "dipole_e_Å": 0.03}, {"state": "the saddle", "is": "a saddle", "energy_eV": 0.6, "lengths_Å": {"B159–Si11": 2.54, "B159–B160": 2.05, "B159–H161": 2.28, "B160–H162": 1.4, "B159–H163": 1.25}, "angles_deg": {"B160–B159–Si11": 133, "H161–B159–Si11": 155, "H163–B159–Si11": 118}, "imaginary_wavenumber_per_cm": 235, "stiff_vibrations_per_cm": [1489, 2117, 2193, 2479, 2553, 2571, 2653], "bonded_neighbours_Å": {"Si11": "Si12 2.38, Si27 2.45, B159 2.54, Sb23 2.67", "B159": "H164 1.19, H163 1.25, H162 1.26, B160 2.05, Si12 2.14, Si11 2.54", "B160": "H165 1.20, H161 1.20, H166 1.20, H162 1.40, B159 2.05", "H161": "B160 1.20", "H162": "B159 1.26, B160 1.40"}, "loewdin_charges_e": {"Si11": -0.02, "B159": -0.34, "B160": -0.38, "H161": 0.08, "H162": 0.18, "mean of all atoms": 0.04}, "moments_muB": {"cell": 1.0, "B159": 0.18, "Si12": 0.12, "Si11": 0.11}, "gap_eV": {"r²SCAN+rVV10": 0.52, "HSE06-D3(BJ)": 0.79}, "dipole_e_Å": -0.37, "other_bonds_since_the_reactants": "Si12–B159 and Si12–H163 formed"}, {"state": "intermediate 1", "is": "a minimum", "energy_eV": 0.33, "lengths_Å": {"B159–Si11": 2.04, "B159–B160": 2.15, "B159–H161": 2.56, "B160–H162": 1.39, "B159–H163": 1.41}, "other_bonds_since_the_reactants": "Si12–B159 and Si12–H163 formed"}, {"state": "the path's end", "is": "no minimum, but the point to which the atoms were dragged", "energy_eV": 0.8, "lengths_Å": {"B159–Si11": 2.04, "B159–B160": 3.63, "B159–H161": 3.86, "B160–H162": 2.77, "B159–H163": 1.43}, "other_bonds_since_the_reactants": "Si12–B159 and Si12–H163 formed"}, {"state": "the surface after the step", "is": "a minimum", "lengths_Å": {"B159–Si11": 2.03, "B159–H163": 1.43}, "stiff_vibrations_per_cm": [1707, 2525, 2616], "bonded_neighbours_Å": {"Si11": "B159 2.03, Si27 2.33, Si12 2.33, Sb23 2.59", "B159": "H162 1.20, H164 1.20, H163 1.43, Si11 2.03, Si12 2.28", "H162": "B159 1.20"}, "loewdin_charges_e": {"Si11": 0.12, "B159": -0.47, "H162": 0.08, "mean of all atoms": 0.04}, "moments_muB": {"cell": 1.0, "Si7": 0.11}, "gap_eV": {"r²SCAN+rVV10": 0.22, "HSE06-D3(BJ)": 0.37}, "band_edges_from_the_vacuum_eV": {"r²SCAN+rVV10": {"highest_filled": -3.73, "lowest_empty": -3.52}, "HSE06-D3(BJ)": {"highest_filled": -3.69, "lowest_empty": -3.33}}, "dipole_e_Å": 0.14, "other_bonds_since_the_reactants": "Si12–B159 and Si12–H163 formed"}, {"state": "the leaving gas", "is": "a molecule of BH₃", "stiff_vibrations_per_cm": [2560, 2691, 2692], "bonded_neighbours_Å": {"B160": "H166 1.19, H161 1.19, H165 1.19", "H161": "B160 1.19"}, "loewdin_charges_e": {"B160": 0.02, "H161": 0.06, "mean of all atoms": 0.05}, "homo_lumo_gap_eV": {"r²SCAN+rVV10": 6.27, "HSE06-D3(BJ)": 7.17}}]}, "structures": {"about": "Positions in Å of the reacting groups and the atoms that hold them, with the vacuum along +z. The slab is periodic in its plane, so two bonded atoms may be printed a cell apart. The minima and saddles are r²SCAN+rVV10's.", "the path's start": "Si11 8.32 7.89 15.51; Si12 10.67 7.72 14.93; Sb23 7.76 5.89 13.92; Si27 7.84 9.55 13.83; B159 12.64 7.52 17.52; B160 13.19 9.13 17.98; H161 13.51 7.95 18.44; H162 12.32 8.72 17.07; H163 13.25 6.92 16.69; H164 11.71 7.04 18.08; H165 14.12 9.60 17.41; H166 12.60 9.73 18.82", "the saddle": "Si11 8.46 7.90 15.55; Si12 10.72 7.74 14.82; Sb23 7.73 5.90 13.95; Si27 7.88 9.58 13.86; B159 10.58 7.79 16.95; B160 11.58 9.16 18.12; H161 11.87 8.20 18.78; H162 10.42 8.98 17.34; H163 11.66 7.53 16.37; H164 10.14 6.86 17.53; H165 12.40 9.59 17.36; H166 10.94 9.99 18.72", "the surface after the step": "Si11 8.47 7.92 15.17; Si12 10.76 7.73 14.79; Sb23 7.68 5.72 14.06; Si27 7.84 9.68 13.79; B159 9.68 7.86 16.80; H162 9.80 8.90 17.39; H163 11.04 7.77 16.37; H164 9.64 6.82 17.39"}, "run_times": ["relaxations with the learned potential PET-MAD and D3(BJ) (158 atoms): 122 s on 8 vCPUs (Intel Xeon).", "search for the step's paths with the learned potential PET-MAD and D3(BJ), 2 runs (166 atoms): 8,010 to 10,081 s each on 16 vCPUs (AMD EPYC).", "r²SCAN+rVV10 relaxation in our DFT code, with the learned potential PET-MAD choosing the steps, 16 runs (158 to 166 atoms): 303 to 1,230 s each on 16 vCPUs (AMD EPYC, AMD EPYC 9755, Intel Xeon).", "r²SCAN+rVV10 single point in our DFT code, with a search for lower electronic states, 20 runs (158 to 166 atoms): 138 to 2,310 s each on 16 vCPUs (AMD EPYC, AMD EPYC 9755, Intel Xeon).", "r²SCAN+rVV10 relaxation of a molecule in our DFT code, with the learned potential PET-MAD choosing the steps, 3 runs (4 to 8 atoms): 18 to 147 s each on 8 vCPUs (AMD EPYC, Intel Xeon).", "r²SCAN+rVV10 single point of a molecule in our DFT code, with a search for lower electronic states, 3 runs (4 to 8 atoms): 19 to 52 s each on 8 vCPUs (AMD EPYC, Intel Xeon).", "r²SCAN+rVV10 search for saddles and their ends in our DFT code, with the learned potential PET-MAD choosing the steps, 2 runs (166 atoms): 5,053 to 14,740 s each on 16 vCPUs (AMD EPYC, Intel Xeon).", "search for the lowest product with the learned potential PET-MAD and D3(BJ) (166 atoms): 442 s on 16 vCPUs (AMD EPYC).", "rev-vdW-DF2 single point in our DFT code, with a search for lower electronic states, 4 runs (158 to 166 atoms): 156 to 568 s each on 16 vCPUs (AMD EPYC, AMD EPYC 9755, Intel Xeon).", "RPBE single point in our DFT code, with a search for lower electronic states, 4 runs (158 to 166 atoms): 115 to 355 s each on 16 vCPUs (AMD EPYC, AMD EPYC 9755).", "HSE06-D3(BJ) single point in our DFT code, with a search for lower electronic states (162 atoms): 22 s on one H100.", "a run of our DFT code that needed more memory (162 atoms): 2,769 s on 16 vCPUs (AMD EPYC 9755).", "ωB97M-V single point in our DFT code, with a search for lower electronic states (162 atoms): 88 s on one H100.", "rev-vdW-DF2 single point of a molecule in our DFT code, with a search for lower electronic states, 3 runs (4 to 8 atoms): 9 to 39 s each on 8 vCPUs (AMD EPYC, Intel Xeon).", "RPBE single point of a molecule in our DFT code, with a search for lower electronic states, 3 runs (4 to 8 atoms): 6 to 23 s each on 8 vCPUs (AMD EPYC, Intel Xeon).", "HSE06-D3(BJ) single point of a molecule in our DFT code, with a search for lower electronic states, 3 runs (4 to 8 atoms): 13 to 47 s each on 8 vCPUs (AMD EPYC, Intel Xeon).", "HSE06-D3(BJ) single point in our DFT code, with a search for lower electronic states, 3 runs (158 to 166 atoms): 22 to 27 s each on one H200.", "r²SCAN+rVV10 force constants by finite differences in our DFT code, 7 runs (158 to 166 atoms): 792 to 4,616 s each on 16 vCPUs (AMD EPYC, Intel Xeon, Intel Xeon 6975P-C).", "r²SCAN+rVV10 force constants by finite differences in our DFT code, 3 runs (4 to 8 atoms): 57 to 168 s each on 8 vCPUs (AMD EPYC, Intel Xeon).", "rev-vdW-DF2 single points on 3 structures in our DFT code, with a search for lower electronic states (166 atoms): 648 s on 16 vCPUs (AMD EPYC).", "RPBE single points on 3 structures in our DFT code, with a search for lower electronic states (166 atoms): 537 s on 16 vCPUs (AMD EPYC).", "HSE06-D3(BJ) single points on 3 structures in our DFT code, with a search for lower electronic states (166 atoms): 2,507 s on 16 vCPUs (AMD EPYC)."]}